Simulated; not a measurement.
{"formula": "TiPd3Au", "space_group": "P-1", "property": "orbital make-up of the electronic states", "method": {"name": "r²SCAN, with Löwdin's projections of the states", "program": "our DFT code", "known_error": "In our tests on 61 crystals, our DFT code and VASP agreed within 0.05 eV on a centre and 1 point on a share nine times in ten, but another choice of orbitals often changes a share by 10 to 60% of itself, and typically moves a centre by 0.1 eV, or by 0.3 for an early metal's d and 0.7 for a metal's p."}, "notes": ["Our DFT code projects the states on free atoms' orbitals, made orthogonal by Löwdin's method, and our own script averages over energy, so counts and shares are approximate.", "A shell's centre is the mean energy of the middle 80% of its filled states, over all its element's atoms, and its marks are the means around their 10% and 90% points. Its count includes its share of the bonds, so a formally empty shell has one too.", "Energies are from the Fermi level, and states are counted down to −12 eV, or −17 for Ti 3d. A shell may have gaps between its marks, so its centre is a mean and needn't be a level. Weight in a distant band can pull a mark far out, and the centre too.", "Densities of states are of both spins, and are converged to about 5%, except beside narrow peaks and in dips. Those at the Fermi level are averaged over about 0.1 eV, so beside a steep edge they take in its tail.", "The rest of the states lies in shells that aren't named, such as most elements' outer s, or in no orbital, as between the atoms. Most metals' empty p shells aren't projected on, so their neighbours' counts and shares take in part of that weight.", "These states are calculated without spin–orbit coupling, which would split Au 5d."], "structure": {"cell": {"a": 4.862, "b": 5.554, "c": 6.249, "alpha": 77.87, "beta": 74.12, "gamma": 73.65}, "sites": [["Ti", "2i", 0.228, 0.2709, 0.6057], ["Pd", "1a", 0, 0, 0], ["Pd", "1c", 0, 0.5, 0], ["Pd", "2i", 0.1878, 0.7848, 0.6022], ["Pd", "2i", 0.41, 0.0893, 0.2162], ["Au", "2i", 0.3866, 0.5947, 0.2064]], "relaxed_in": "r²SCAN", "starting_structure": "a calculated one from the Alexandria database"}, "values": {"filled_shells": {"Ti 3d": {"electrons_per_atom": 2.7, "centre_eV": -2.62, "lower_mark_eV": -5.5, "upper_mark_eV": -0.3}, "Pd 4d": {"electrons_per_atom": 9.3, "centre_eV": -3.1, "lower_mark_eV": -5.2, "upper_mark_eV": -1.3}, "Au 5d": {"electrons_per_atom": 9.6, "centre_eV": -5.02, "lower_mark_eV": -6.2, "upper_mark_eV": -2.4}}, "states_at_the_fermi_level_per_eV_per_atom": 0.44, "mean_states_per_eV_per_atom_in_ranges_from_the_fermi_level": {"−1.5 to 0 eV": 0.79, "−0.3 to 0 eV": 0.44, "0 to 0.3 eV": 0.51, "0 to 1.5 eV": 0.99}, "shares_at_the_fermi_level_percent": {"Ti 3d": 47, "Pd 4d": 28, "Au 5d": 4, "the rest": 22}, "states_at_the_fermi_level_per_eV_per_atom_of_its_element": {"Ti 3d": 1.03, "Pd 4d": 0.2, "Au 5d": 0.079}}, "ground_state": {"method": "r²SCAN", "program": "our DFT code", "energy_above_hull_meV_per_atom": 62, "magnetic_order": "none"}, "notes_on_the_results": {"notes": ["Within 1.5 eV of the Fermi level the density of states, per eV and atom and averaged over about 0.1 eV, is highest (1.36) at +1.15 eV. Within 1.5 eV of the Fermi level it is lowest (0.43) at −0.15 eV."]}, "run_times": {"this_property": ["Our DFT code, r²SCAN single point with density of states (10 atoms, 336 k-points, 2,145-point k-mesh for the density of states): 99 s on 16 vCPUs (Intel Xeon)."]}}